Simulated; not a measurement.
{"formula": "Nb3MnRh4", "space_group": "Pmma", "property": "relaxed structure and formation energy", "method": {"name": "r²SCAN", "program": "dft", "known_error": "On magnetic metals in our tests, it missed measured formation enthalpies by 0.08 eV per atom and volumes by 2% on average. Its competing phases and elements may have used any of our builds. Put on one zero, their energies agreed within 0.13 meV per atom in nine of ten, but about one magnetic run in fifty ended in another state."}, "notes": ["A learned potential took the relaxation's first steps, and DFT finished it. No distortion of lower symmetry was looked for, except any that an order of spins or orbitals brings, so the crystal may be unstable against one.", "The hull is built from a list of measured and predicted phases of these elements, in the same method. Most of those were relaxed by a learned potential and then loosely by DFT, which in a few left the potential's cell as it was.", "In our tests the cohesive energies of 22 transition metals missed by 0.4 eV per atom on average, and a compound carries its elements' errors in proportion.", "The states at the Fermi level are averaged over about 0.1 eV.", "A label such as Nb1 counts that element's sites, in the structure's order.", "The formation energy is relative to bcc Nb, antiferromagnetic δ-Mn (lower in r²SCAN than its usual form) and fcc Rh.", "Our list of phases has no other structure of this formula, so none was compared.", "r²SCAN can give a metal moments that are too large, or that the real one lacks, and can choose the wrong order."], "values": {"formation_energy_eV_per_atom": -0.438, "energy_above_hull_meV_per_atom": 18, "cohesive_energy_eV_per_atom": 5.97, "band_gap_eV": 0.0, "states_at_fermi_level_per_eV_per_atom": 0.67, "unenhanced_sommerfeld_coefficient_mJ_per_K2_per_mol_of_atoms": 1.58, "density_g_per_cm3": 10.15, "volume_Å3_per_atom": 15.24, "magnetic_order": "antiferromagnetic", "kind_of_order_is_decided_in_this_method": true, "net_moment_μB_per_formula_unit": 0.0, "dimensions_of_bonding": 3, "is_polar": false, "nearest_neighbours_Å": {"Mn–Rh": 2.71, "Nb–Rh": 2.71}, "neighbours": {"Nb1": "8 Rh (4 at 2.75 and 4 at 2.79 Å), 2 Mn at 2.84 Å and 2 Nb at 2.92 Å [cuboctahedron]", "Nb2": "8 Rh (2 at 2.72, 4 at 2.73 and 2 at 2.86 Å) and 4 Nb (2 at 2.84 and 2 at 2.92 Å) [anticuboctahedron]", "Nb3": "8 Rh (2 at 2.71, 4 at 2.73 and 2 at 2.80 Å), 2 Mn at 2.83 Å and 2 Nb at 2.84 Å [anticuboctahedron]", "Mn": "8 Rh (4 at 2.71 and 4 at 2.76 Å) and 4 Nb (2 at 2.83 and 2 at 2.84 Å) [cuboctahedron]", "Rh1": "6 Nb (4 at 2.73 and 2 at 2.79 Å), 2 Mn at 2.76 Å and 4 Rh (1 at 2.78, 2 at 2.87 and 1 at 2.89 Å) [cuboctahedron]", "Rh2": "6 Nb at 2.71 to 2.86 Å, 2 Mn at 2.71 Å and 4 Rh (1 at 2.76, 2 at 2.87 and 1 at 2.91 Å) [anticuboctahedron]"}, "lowest_mixture_of_other_formulas": [{"formula": "Nb2Rh", "space_group": "P4_2/mnm", "share_of_atoms": 0.412, "formation_energy_eV_per_atom": -0.365, "structure_is_from": "Alexandria"}, {"formula": "NbRh3", "space_group": "P6_3/mmc", "share_of_atoms": 0.4, "formation_energy_eV_per_atom": -0.582, "structure_is_from": "the Materials Project"}, {"formula": "Mn2Rh", "space_group": "Cmcm", "share_of_atoms": 0.188, "formation_energy_eV_per_atom": -0.39, "structure_is_from": "Alexandria"}], "energy_above_that_mixture_meV_per_atom": 18}, "structure": {"cell": {"a": 9.022, "b": 5.67, "c": 4.765}, "sites": [["Nb", "2a", 0, 0, 0], ["Nb", "2e", 0.25, 0, 0.3885], ["Nb", "2f", 0.25, 0.5, 0.3601], ["Mn", "2b", 0, 0.5, 0], ["Rh", "4h", 0, 0.2545, 0.5], ["Rh", "4k", 0.25, 0.2564, 0.8715]], "relaxed_in": "r²SCAN", "before_relaxation": {"source": "a calculated one from the Alexandria database", "space_group": "Pmma", "cell": {"a": 9.008, "b": 5.697, "c": 4.825}, "sites": [["Nb", "2a", 0, 0, 0], ["Nb", "2e", 0.25, 0, 0.381], ["Nb", "2f", 0.25, 0.5, 0.3447], ["Mn", "2b", 0, 0.5, 0], ["Rh", "4h", 0, 0.255, 0.5], ["Rh", "4k", 0.25, 0.258, 0.8625]]}}, "run_times": {"relaxation_and_ground_state": ["The learned potential PET-OMat, first guess at the structure, which DFT may not use (16 atoms): 14 s on 4 vCPUs (AMD EPYC).", "r²SCAN single point (16 atoms, 36 k-points, spin-polarised): 36 s on 4 vCPUs (Intel Xeon).", "r²SCAN single point, 16 runs (spin-polarised): from 8 s (16 atoms, 180 k-points, light settings) to 3.7 min (32 atoms, 180 k-points) on 16 vCPUs, summing to 15 min.", "r²SCAN relaxation, 3 runs (spin-polarised): from 45 s (16 atoms, 180 k-points, 5 steps) to 2.8 min (32 atoms, 90 k-points, 5 steps) on 16 vCPUs (Intel Xeon), summing to 5.0 min.", "r²SCAN single point with band energies (32 atoms, 180 k-points, bands at 120 k-points, spin-polarised): 3.6 min on 16 vCPUs (Intel Xeon).", "Together these used 6.3 vCPU-hours."]}}